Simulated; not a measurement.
{"formula": "ZrTiIr2Sb2", "space_group": "Pm", "property": "effective masses", "method": {"name": "r²SCAN without spin–orbit coupling or phonons, as the bare bands' conductivity masses, averaged over each edge's carriers at 300 K", "program": "The DFT code and BoltzTraP2 26.3.1", "known_error": "In our tests against HSE06 with spin–orbit coupling, r²SCAN's mean masses were 8% off for the electrons of 12 semiconductors and 13% off for the holes of nine, which were mostly too light."}, "notes": ["A carrier's mass is the harmonic mean over directions.", "The distance to the next band is the least at one k-point, among the states within 0.1 eV of the edge.", "Spin–orbit coupling on its heavy atoms can change the masses markedly.", "Coordinates of k are in the reciprocal axes of the conventional cell.", "The remaining notes are on the crystal's structure and ground state.", "The gap in r²SCAN is typically 20 to 30% too narrow, by our tests.", "With spin–orbit coupling a gap in r²SCAN is usually too narrow, so it needn't be nearer the real one than the gap without."], "caution": "The crystal's structure or ground state is in some doubt; see the notes after the results.", "structure": {"cell": {"a": 8.819, "b": 4.411, "c": 13.226, "beta": 109.46}, "sites": [["Zr", "1a", 0, 0, 0], ["Zr", "1a", 0.2511, 0, 0.4985], ["Zr", "1a", 0.5016, 0, -0.0001], ["Zr", "1b", 0.1245, 0.5, 0.7482], ["Ti", "1a", 0.7476, 0, 0.4962], ["Ti", "1b", 0.3769, 0.5, 0.2499], ["Ti", "1b", 0.6246, 0.5, 0.7461], ["Ti", "1b", 0.8746, 0.5, 0.2501], ["Ir", "1a", 0.1871, 0, 0.8744], ["Ir", "1a", 0.441, 0, 0.3713], ["Ir", "1a", 0.6868, 0, 0.8693], ["Ir", "1a", 0.9323, 0, 0.3726], ["Ir", "1b", 0.0644, 0.5, 0.1301], ["Ir", "1b", 0.3196, 0.5, 0.6249], ["Ir", "1b", 0.5667, 0.5, 0.1292], ["Ir", "1b", 0.806, 0.5, 0.6193], ["Sb", "1a", 0.1257, 0, 0.2513], ["Sb", "1a", 0.3784, 0, 0.7487], ["Sb", "1a", 0.6266, 0, 0.2504], ["Sb", "1a", 0.8695, 0, 0.744], ["Sb", "1b", 0.2521, 0.5, 0.0035], ["Sb", "1b", 0.5017, 0.5, 0.4954], ["Sb", "1b", 0.7507, 0.5, 0.9987], ["Sb", "1b", 0.9957, 0.5, 0.4966]], "relaxed_in": "r²SCAN", "starting_structure": "a calculated one from the Open Quantum Materials Database"}, "values": {"electron_mass_mₑ": 0.72, "electron_masses_by_direction_mₑ": {"normal to the ab plane": 0.56, "along b": 0.83, "along a": 0.84}, "electron_density_of_states_mass_mₑ": 0.71, "effective_density_of_conduction_states_at_300_K_per_cm3": 1.5e+19, "conduction_bottom_at": "zone-boundary point k = (0, 0.5, 0.5)", "distance_to_the_next_conduction_band_eV": 0.09, "hole_mass_mₑ": 0.78, "hole_masses_by_direction_mₑ": {"at 2° from a": 0.74, "at 2° from the normal to the ab plane": 0.79, "along b": 0.8}, "hole_density_of_states_mass_mₑ": 2.6, "effective_density_of_valence_states_at_300_K_per_cm3": 1.1e+20, "valence_top_at": "Γ", "distance_to_the_next_valence_band_eV": 0.0}, "ground_state": {"method": "r²SCAN", "program": "dft", "energy_above_hull_meV_per_atom": 12, "magnetic_order": "none"}, "notes_on_the_results": {"notes": ["Three bands meet at the valence top, to within 5 meV.", "The remaining notes are on the crystal's structure and ground state.", "The ground state's band edges weren't searched for again with spin–orbit coupling, so its gap with that may be too wide."]}, "run_times": {"this_property": ["r²SCAN single point with band energies, 6 runs (24 atoms, 18 k-points): from 28 s (bands at 39 k-points) to 4.0 min (bands at 320 k-points) on 16 vCPUs (AMD EPYC), summing to 15 min.", "BoltzTraP2, band interpolation and Boltzmann transport (24 atoms, 14 bands, 800 irreducible k-points): 31 s on 4 vCPUs (AMD EPYC).", "Together these used 3.9 vCPU-hours."]}}